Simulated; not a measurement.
{"formula": "La2Fe2GeSi", "space_group": "P4mm", "property": "magnetic moments under pressure", "method": {"name": "r²SCAN, from cells of slightly less and more volume with the shape and atoms relaxed, at 0 K", "program": "dft", "known_error": "In our tests of r²SCAN on three strongly magnetic metals, the net moment's fall with pressure was within 12% of the measured one in two of them, but three times too small in YFe₂, and in 29 crystals whose d ln m/d ln V was 1 or more, another meta-GGA found no magnetic order in half, and typically differed by a factor of two in the rest."}, "notes": ["The remaining notes are on the crystal's structure and ground state.", "r²SCAN puts the magnetic metals Cr, Fe and Co too low in energy beside many of their compounds, so one that has been made can seem unstable, most of all where that element is among its competing phases.", "r²SCAN can give a metal moments that are too large, or that the real one lacks, and can choose the wrong order."], "caution": "The crystal's structure or ground state is in some doubt; see the notes after the results.", "values": {"log_moment_slope_with_log_volume": 0.6, "hydrostatic_bulk_modulus_GPa": 65.8}, "structure": {"cell": {"a": 4.244, "c": 7.033}, "sites": [["La", "1a", 0, 0, 0], ["La", "1b", 0.5, 0.5, 0.3607], ["Fe", "2c", 0.5, 0, 0.6847], ["Ge", "1a", 0, 0, 0.4948], ["Si", "1b", 0.5, 0.5, 0.8571]], "relaxed_in": "r²SCAN", "starting_structure": "a calculated one from the Open Quantum Materials Database"}, "ground_state": {"method": "r²SCAN", "program": "dft", "energy_above_hull_meV_per_atom": 143, "magnetic_order": "antiferromagnetic"}, "notes_on_the_results": {"notes": ["With 2% less and more volume (steps of 0.02 in ln V), and the shape and atoms relaxed, in the same magnetic order, the pressure changes by +1.38 and −1.25 GPa, which is a bulk modulus of 65.8 GPa. Each 1% of volume changes a by 0.27% and c by 0.47%.", "The integral of the spin density's size, which is 1.06 μB per atom, changes by −1.29% when squeezed and by +1.12% when stretched, so d ln m/d ln V is 0.60.", "The remaining notes are on the crystal's structure and ground state.", "In its magnetic order, a distortion strains the crystal by up to 0.8%, which is averaged out in the structure that is given."]}, "run_times": {"this_property": ["r²SCAN relaxation in a fixed cell, 8 runs (12 atoms, 336 k-points, spin-polarised): from 37 s (2 steps) to 1.8 min (4 steps) on 16 vCPUs, summing to 7.6 min."]}}